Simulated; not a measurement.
{"formula": "MnMoN2", "space_group": "P6_3/mmc", "property": "altermagnetism and spin splitting", "method": {"name": "r²SCAN", "program": "dft", "known_error": "Its classing of a given order agreed with a second analysis for all 137 antiferromagnets in our tests, so it is as sure as the calculated order and structure."}, "notes": ["These values belong to the calculated collinear order, which may well not be the real one, and another order would have others.", "The remaining notes are on the crystal's structure and ground state.", "r²SCAN can choose the wrong magnetic order, or give one to a crystal that really has none."], "caution": "The crystal's structure or ground state is in some doubt; see the notes after the results.", "structure": {"cell": {"a": 2.926, "c": 10.763}, "sites": [["Mn", "2a", 0, 0, 0], ["Mo", "2c", "1/3", "2/3", 0.25], ["N", "4f", "1/3", "2/3", 0.6303]], "relaxed_in": "r²SCAN", "starting_structure": "a calculated one from the Materials Cloud three-dimensional crystals database, as copied in the data set Massive Atomic Diversity"}, "values": {"is_altermagnet": false, "largest_spin_moment_within_a_sphere_μB": 3.92, "best_other_order_less_best_altermagnet_meV_per_magnetic_atom": -148}, "ground_state": {"method": "r²SCAN", "program": "dft", "energy_above_hull_meV_per_atom": 0, "magnetic_order": "antiferromagnetic"}, "notes_on_the_results": {"notes": ["In the calculated order, spins are opposed in 2/3 of the Mn–Mn pairs at 2.93 Å. The real crystal's pattern can be another.", "It isn't an altermagnet, since a translation takes one spin's atoms to the other's, which makes the two spins' bands the same at every k-point. Of the orders that were searched, the best altermagnet lies 148 meV per Mn higher. That compares the best order of each sort on the structure and k-points of the search's rougher runs, and so leaves out what each gains by relaxing.", "The remaining notes are on the crystal's structure and ground state.", "A non-collinear magnetic order, of which none was calculated, is likely to be lower.", "In its magnetic order, a distortion shifts atoms by up to 0.06 Å, which is averaged out in the structure that is given.", "Without a U, the gap in r²SCAN of a compound with moments on an open d shell can be several times too narrow."]}}